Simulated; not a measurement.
{"formula": "NiPd7Pt4", "space_group": "P-3m1", "property": "Bader charges", "method": {"name": "r²SCAN, with Bader's analysis of the density", "program": "our DFT code", "known_error": "In our tests on over 100 crystals, our DFT code's and VASP's mean charges of an element differed by 0.01 e in the median, and by about 0.3 e at most, in perchlorates, where our DFT code's match a calculation with all the electrons."}, "notes": ["Sites are numbered by element in the order of the structure's list, and are given only where an element's atoms differ by 0.05 e or more.", "A Bader charge is not an oxidation state: in a salt it's usually smaller, and in an alloy it also counts how the atoms share the space.", "Our own script averages the atoms' charges, and gives any maximum of the density on a bond between two like atoms of a non-metal or metalloid to those atoms.", "Electrons between the atoms, as in an electride, count as an atom's unless the density has a maximum there.", "The values leave out spin–orbit coupling.", "The remaining notes are on the crystal's structure and ground state.", "r²SCAN can give a metal moments that are too large, or that the real one lacks, and can choose the wrong order."], "caution": "The crystal's structure or ground state is in some doubt; see the notes after the results.", "values": {"mean_charges_e": {"Ni": 0.35, "Pd": 0.02, "Pt": -0.12}, "charges_of_unlike_sites_e": {"Pd1": 0.11, "Pd2": 0.05, "Pd3": -0.1, "Pd4": 0.05}, "mean_basin_volumes_Å3": {"Ni": 11.2, "Pd": 14.5, "Pt": 16.1}}, "structure": {"cell": {"a": 2.75, "c": 27.067}, "sites": [["Ni", "1a", 0, 0, 0], ["Pd", "1b", 0, 0, 0.5], ["Pd", "2c", 0, 0, 0.2468], ["Pd", "2d", "1/3", "2/3", 0.0747], ["Pd", "2d", "1/3", "2/3", 0.3303], ["Pt", "2d", "1/3", "2/3", 0.5848], ["Pt", "2d", "1/3", "2/3", 0.8388]], "relaxed_in": "r²SCAN", "starting_structure": "a calculated one from the Alexandria database"}, "ground_state": {"method": "r²SCAN", "program": "our DFT code", "energy_above_hull_meV_per_atom": 30, "magnetic_order": "ferrimagnetic", "kind_of_order_is_decided_in_this_method": false}, "notes_on_the_results": {"notes": ["The remaining notes are on the crystal's structure and ground state.", "The magnetic order is undecided, since the lowest states are too close to rank with confidence."]}, "run_times": {"this_property": ["Our DFT code, r²SCAN single point with Bader charges (12 atoms, 648 k-points, spin-polarised): 82 s on 16 vCPUs (Intel Xeon)."]}}